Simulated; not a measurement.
{"material": "amorphous SiO₂/largely crystalline HfO₂ with an oxide layer of 50% Ce and 50% W", "family": "dipole layers between amorphous silica and largely crystalline hafnia", "design": {"dopant": "Ce", "codopant": "W", "share": 50}, "added_cations_1e14_per_cm2": {"Ce": 3.63, "W": 3.63}, "method": "Learned potentials made this structure. NEP89 quenched the two films, and PET-MAD relaxed them, and then, with every mass set to 25 u, melted the middle of the stack at 5000 K, held it at 3200 K for 4.5 ps, cooled it to 1400 K in 9 ps and then to 100 K, and relaxed it. r²SCAN at 500 eV (PAW, Γ point, dipole correction) then relaxed it for up to 12 steps, towards 0.12 eV/Å. Atoms tagged 0 stayed where the potentials put them, and those tagged 2 moved as one body. The undoped stacks' and crystalline oxides' values were calculated beforehand in the DFT code, with the same PAW files. A threshold shift is the vacuum step of a blank, which is the same stack with a layer of HfO₂, less this stack's.", "check_against_measurements": "This method missed its check: for six elements, differences between mean shifts were 0.32 V off, where 0.25 was allowed and predicting no change gives 0.44. That supports a large change's direction, and not its size. The other quantities are unchecked. No measured shift was compared for Ce. No measured shift was compared for W.", "limits": "There is no silicon channel, gate metal or fixed charge, and the layer was put at the interface by hand. The potentials have no explicit long-range electrostatics. PET-MAD's energies favour large dipoles more than r²SCAN's do, so it probably exaggerates differences between layers. The slab's free faces can set its gap. The melt's height is fixed by an assumed volume for each oxide, which the added thickness mostly repeats.", "note": "This is one small glass. Its step scatters from glass to glass by 0.6 to 1.2 V, depending on the layer, so only the mean of many is a prediction. A state's shares are as the DFT code divides it among the atoms, and another division would give other shares.", "zero_of_the_shifts": "The blank only adds HfO₂ to HfO₂, which should shift nothing, yet its vacuum step lies 0.26 ± 0.05 V from that of the stack with no layer, for an unknown cause. So the zero of these shifts is unsure by about that much, and those from the blank were mostly more negative than the measured ones.", "threshold_shift_of_all_cells_V": {"mean": -0.465, "standard_error": 0.059, "cells": 124, "mean_from_the_stack_with_no_layer": -0.196}, "r2SCAN": {"vacuum_step_hafnia_less_silica_eV": -0.905, "slab_gap_eV": 1.149, "highest_filled_state_shares": {"O": 0.95, "Si": 0.0, "Hf": 0.05, "Ce": 0.0, "W": 0.0}, "lowest_empty_state_shares": {"O": 0.04, "Si": 0.0, "Hf": 0.0, "Ce": 0.96, "W": 0.0}, "threshold_shift_V": -0.62, "largest_force_left_eV_per_angstrom": 0.1, "dopants": {"Ce": {"effective_coordination_number": 3.88, "oxygen_bond_angstrom": 2.168, "share_of_its_oxygens_on_Si": 0.41, "share_of_its_oxygens_on_Hf": 0.24}, "W": {"effective_coordination_number": 4.75, "oxygen_bond_angstrom": 1.848, "share_of_its_oxygens_on_Si": 0.11, "share_of_its_oxygens_on_Hf": 0.39}}, "Si_O_Si_bridges": 42, "oxygens_on_one_Si": 12, "O_O_bonds": 0}, "structure_from_the_learned_potentials": {"cell_angstrom": [10.5, 10.5, 30.0], "elements": "O Si Si O O O Si O O O O Si O Si Si O Si Si O O O Si Si O O O O O O O O O Si O O O Si Si O O O Si O O O O Si O Si O Si O O O O Si O O Si Si O O Si Si O O Si O Si O O O Hf O O Hf O O Hf O O O Hf Hf Hf O O Hf O O Hf O O Hf O O O Hf O O O O O O Hf Hf O O O O O O O O O O O Hf Hf O O O O O O Hf Hf O O Hf O O Hf Hf Hf O O O O Hf O Hf Hf Hf O Ce O Ce O O O O O O O O O W W O O Ce O O O Ce O O W O O W", "tags": "1101111001111010111110111011011110010100000000110000011001111100100100001221221122211221221112221111111221112112122212211121221222112222211112211111111111111111111111111111", "positions_angstrom": [[1.478, 2.524, 9.516], [1.671, 7.915, 9.253], [0.545, 3.571, 8.775], [0.434, 2.591, 11.982], [0.034, 4.625, 9.905], [8.273, 2.738, 11.865], [4.596, 2.412, 11.509], [4.433, 6.752, 5.188], [5.133, 9.379, 5.684], [8.294, 9.163, 10.191], [4.867, 5.509, 9.414], [10.092, 6.066, 10.48], [3.865, 3.676, 20.776], [8.955, 9.348, 6.825], [4.881, 10.04, 12.172], [5.259, 4.156, 5.244], [5.469, 7.642, 13.592], [0.43, 7.826, 20.278], [5.517, 7.28, 11.986], [4.909, 1.843, 9.998], [7.559, 5.272, 12.299], [8.358, 6.497, 8.078], [2.129, 9.699, 11.483], [5.704, 3.441, 12.0], [3.11, 3.07, 11.558], [4.256, 7.725, 7.625], [8.652, 6.403, 9.685], [9.904, 6.174, 12.043], [6.817, 6.023, 8.002], [4.689, 1.125, 12.552], [8.846, 8.482, 13.054], [5.716, 9.331, 13.37], [5.767, 0.586, 9.415], [9.848, 2.943, 7.801], [9.446, 10.3, 8.039], [3.398, 9.418, 12.454], [4.066, 5.213, 5.622], [1.752, 2.293, 11.099], [5.896, 3.523, 7.654], [5.955, 1.586, 5.729], [10.474, 4.151, 5.511], [6.244, 3.152, 6.108], [1.408, 8.662, 7.862], [2.59, 8.597, 5.621], [10.284, 9.016, 5.899], [8.441, 7.936, 7.398], [7.188, 3.923, 11.532], [9.677, 0.965, 10.438], [6.064, 0.06, 6.342], [7.864, 3.404, 5.922], [1.165, 8.214, 6.328], [2.559, 4.74, 5.174], [1.379, 4.453, 7.678], [7.341, 0.918, 9.362], [2.161, 0.76, 11.217], [1.242, 4.994, 6.126], [0.971, 6.608, 6.157], [2.512, 6.546, 9.184], [9.536, 1.716, 11.895], [8.725, 0.058, 9.502], [5.479, 9.944, 10.632], [7.057, 4.123, 9.903], [9.262, 3.897, 6.586], [3.867, 6.323, 8.415], [2.492, 8.973, 10.108], [5.434, 0.229, 7.842], [4.122, 8.143, 6.027], [0.344, 7.389, 9.937], [6.134, 4.733, 8.716], [9.126, 5.378, 7.228], [7.634, 10.082, 6.185], [3.843, 5.244, 7.221], [3.735, 2.106, 19.399], [5.574, 7.68, 23.009], [5.572, 10.403, 22.815], [0.366, 1.712, 18.951], [9.073, 7.68, 23.007], [7.325, 5.194, 24.77], [10.216, 4.905, 17.67], [7.259, 3.697, 20.621], [9.076, 10.403, 22.816], [0.323, 2.753, 24.82], [9.073, 3.901, 24.397], [9.05, 4.795, 20.668], [7.342, 2.164, 19.278], [3.822, 5.194, 24.77], [9.071, 2.429, 23.007], [4.012, 7.515, 19.438], [3.822, 8.002, 24.822], [7.323, 2.752, 24.826], [9.091, 10.149, 20.783], [0.308, 1.002, 20.952], [0.207, 6.448, 21.103], [9.075, 9.15, 24.399], [0.324, 8.002, 24.822], [0.324, 10.444, 24.773], [3.403, 7.181, 17.576], [1.888, 4.65, 20.645], [5.614, 1.008, 19.234], [7.232, 2.566, 17.31], [7.397, 6.251, 21.138], [7.445, 8.942, 20.783], [8.786, 5.88, 18.896], [0.322, 5.194, 24.77], [2.074, 3.9, 24.397], [7.361, 7.441, 19.358], [3.772, 6.204, 21.01], [5.207, 2.197, 15.492], [7.323, 10.443, 24.773], [3.929, 8.994, 20.916], [7.996, 8.492, 17.619], [9.075, 5.154, 22.813], [1.899, 3.007, 19.459], [2.074, 10.403, 22.816], [5.574, 5.154, 22.814], [5.574, 2.429, 23.01], [7.356, 0.979, 21.183], [5.574, 3.9, 24.397], [7.323, 6.565, 23.297], [5.636, 8.682, 19.134], [3.823, 0.996, 21.164], [2.249, 0.581, 19.144], [2.074, 2.428, 23.008], [8.865, 0.83, 19.15], [3.824, 2.753, 24.823], [3.823, 1.314, 23.298], [5.508, 4.839, 20.627], [7.324, 8.002, 24.824], [2.072, 5.154, 22.814], [2.074, 9.15, 24.398], [3.133, 2.043, 17.198], [9.305, 5.386, 15.874], [0.322, 6.564, 23.296], [5.574, 9.15, 24.399], [0.322, 1.314, 23.297], [2.073, 7.68, 23.006], [3.823, 10.444, 24.774], [1.896, 8.155, 19.673], [1.133, 5.466, 18.952], [2.186, 10.028, 20.793], [0.359, 9.038, 21.385], [7.322, 1.314, 23.299], [3.823, 6.565, 23.296], [5.673, 10.101, 20.677], [3.293, 9.517, 15.926], [7.542, 7.687, 11.529], [9.65, 8.406, 19.416], [8.857, 6.219, 14.111], [6.893, 7.148, 14.18], [2.32, 2.782, 14.746], [1.263, 0.004, 14.338], [5.678, 6.202, 19.175], [0.218, 3.883, 21.276], [4.154, 7.222, 14.393], [0.624, 3.002, 17.184], [9.478, 0.597, 13.047], [5.297, 3.496, 18.667], [10.398, 9.461, 13.76], [2.298, 3.514, 16.344], [0.534, 7.844, 14.359], [9.415, 3.378, 19.029], [3.419, 0.713, 15.067], [0.271, 7.658, 17.03], [3.912, 4.394, 16.572], [1.453, 5.18, 16.223], [2.537, 7.3, 15.815], [9.429, 9.56, 15.511], [6.497, 4.744, 15.872], [9.687, 9.032, 17.221], [0.736, 9.204, 12.055], [0.17, 10.457, 17.745], [5.729, 3.449, 16.677]]}, "structure_after_r2SCAN": {"cell_angstrom": [10.5, 10.5, 30.0], "elements": "O Si Si O O O Si O O O O Si O Si Si O Si Si O O O Si Si O O O O O O O O O Si O O O Si Si O O O Si O O O O Si O Si O Si O O O O Si O O Si Si O O Si Si O O Si O Si O O O Hf O O Hf O O Hf O O O Hf Hf Hf O O Hf O O Hf O O Hf O O O Hf O O O O O O Hf Hf O O O O O O O O O O O Hf Hf O O O O O O Hf Hf O O Hf O O Hf Hf Hf O O O O Hf O Hf Hf Hf O Ce O Ce O O O O O O O O O W W O O Ce O O O Ce O O W O O W", "tags": "1101111001111010111110111011011110010100000000110000011001111100100100001221221122211221221112221111111221112112122212211121221222112222211112211111111111111111111111111111", "positions_angstrom": [[1.493, 2.529, 9.499], [1.678, 7.927, 9.255], [0.545, 3.571, 8.775], [0.456, 2.631, 11.963], [0.032, 4.63, 9.89], [8.294, 2.818, 11.868], [4.606, 2.497, 11.468], [4.433, 6.752, 5.188], [5.133, 9.379, 5.684], [8.246, 9.244, 10.136], [4.869, 5.508, 9.417], [10.11, 6.071, 10.477], [3.867, 3.96, 20.566], [8.955, 9.348, 6.825], [4.893, 10.132, 12.148], [5.259, 4.156, 5.244], [5.487, 7.786, 13.569], [0.361, 8.141, 20.139], [5.497, 7.421, 11.956], [4.92, 1.933, 9.956], [7.561, 5.368, 12.235], [8.358, 6.497, 8.078], [2.159, 9.747, 11.458], [5.719, 3.516, 11.974], [3.12, 3.153, 11.514], [4.256, 7.725, 7.625], [8.667, 6.424, 9.684], [9.992, 6.121, 12.048], [6.817, 6.023, 8.002], [4.68, 1.216, 12.51], [8.871, 8.514, 12.905], [5.748, 9.464, 13.349], [5.77, 0.66, 9.389], [9.848, 2.943, 7.801], [9.446, 10.3, 8.039], [3.429, 9.469, 12.422], [4.066, 5.213, 5.622], [1.778, 2.34, 11.082], [5.896, 3.523, 7.654], [5.955, 1.586, 5.729], [10.474, 4.151, 5.511], [6.244, 3.152, 6.108], [1.408, 8.662, 7.862], [2.59, 8.597, 5.621], [10.284, 9.016, 5.899], [8.441, 7.936, 7.398], [7.206, 3.991, 11.51], [9.664, 1.035, 10.401], [6.064, 0.06, 6.342], [7.864, 3.404, 5.922], [1.165, 8.214, 6.328], [2.559, 4.74, 5.174], [1.379, 4.453, 7.678], [7.342, 1.012, 9.309], [2.202, 0.813, 11.214], [1.242, 4.994, 6.126], [0.971, 6.608, 6.157], [2.519, 6.556, 9.192], [9.546, 1.789, 11.851], [8.708, 0.132, 9.464], [5.488, 10.039, 10.611], [7.089, 4.142, 9.881], [9.262, 3.897, 6.586], [3.867, 6.323, 8.415], [2.498, 9.008, 10.087], [5.434, 0.229, 7.842], [4.122, 8.143, 6.027], [0.349, 7.404, 9.942], [6.134, 4.733, 8.716], [9.126, 5.378, 7.228], [7.634, 10.082, 6.185], [3.843, 5.244, 7.221], [3.694, 2.381, 19.214], [5.506, 8.001, 22.838], [5.505, 10.724, 22.645], [0.329, 1.966, 18.754], [9.006, 8.0, 22.837], [7.258, 5.514, 24.6], [10.208, 5.181, 17.581], [7.203, 3.993, 20.438], [9.008, 10.723, 22.646], [0.255, 3.073, 24.65], [9.006, 4.221, 24.227], [9.001, 5.086, 20.522], [7.283, 2.442, 19.11], [3.755, 5.515, 24.6], [9.004, 2.75, 22.837], [3.924, 7.796, 19.29], [3.755, 8.323, 24.652], [7.255, 3.072, 24.655], [9.025, 10.457, 20.618], [0.256, 1.281, 20.75], [0.125, 6.753, 20.929], [9.007, 9.47, 24.228], [0.256, 8.322, 24.651], [0.257, 10.765, 24.602], [3.276, 7.398, 17.447], [1.86, 4.901, 20.51], [5.561, 1.27, 19.063], [7.243, 2.734, 17.102], [7.317, 6.545, 20.975], [7.383, 9.237, 20.609], [8.768, 6.183, 18.759], [0.255, 5.515, 24.6], [2.006, 4.22, 24.226], [7.269, 7.725, 19.208], [3.71, 6.493, 20.856], [5.215, 2.371, 15.309], [7.256, 10.763, 24.602], [3.858, 9.282, 20.761], [7.899, 8.758, 17.482], [9.008, 5.474, 22.642], [1.853, 3.243, 19.351], [2.007, 10.723, 22.645], [5.506, 5.474, 22.644], [5.506, 2.749, 22.839], [7.302, 1.282, 20.996], [5.506, 4.221, 24.227], [7.255, 6.885, 23.126], [5.551, 8.958, 18.981], [3.75, 1.29, 20.984], [2.203, 0.838, 18.949], [2.006, 2.749, 22.837], [8.819, 1.112, 18.962], [3.756, 3.073, 24.653], [3.756, 1.634, 23.128], [5.481, 5.154, 20.493], [7.256, 8.322, 24.654], [2.005, 5.474, 22.644], [2.006, 9.47, 24.228], [3.112, 2.294, 17.03], [9.273, 5.447, 15.796], [0.255, 6.884, 23.126], [5.507, 9.471, 24.228], [0.254, 1.634, 23.127], [2.006, 8.001, 22.835], [3.756, 10.764, 24.603], [1.822, 8.457, 19.528], [1.175, 5.71, 18.808], [2.121, 10.33, 20.631], [0.283, 9.336, 21.253], [7.255, 1.635, 23.128], [3.755, 6.885, 23.126], [5.601, 10.379, 20.511], [3.464, 9.74, 15.908], [7.515, 7.755, 11.45], [9.606, 8.74, 19.248], [8.875, 6.274, 14.04], [6.921, 7.271, 14.093], [2.3, 2.993, 14.597], [1.286, -0.032, 14.343], [5.605, 6.48, 19.009], [0.162, 4.187, 21.13], [4.17, 7.384, 14.364], [0.652, 3.286, 17.05], [9.48, 0.66, 12.999], [5.318, 3.734, 18.431], [10.374, 9.547, 13.7], [2.291, 3.809, 16.159], [0.454, 7.88, 14.307], [9.387, 3.674, 18.87], [3.433, 0.947, 15.08], [0.159, 7.834, 16.931], [3.929, 4.597, 16.347], [1.453, 5.458, 16.01], [2.453, 7.623, 15.669], [9.337, 9.67, 15.366], [6.534, 4.91, 15.652], [9.612, 9.242, 17.12], [0.759, 9.27, 12.027], [0.12, 10.69, 17.526], [5.759, 3.635, 16.486]]}, "run_times": ["melt and quench of 2 cells with the learned potential PET-MAD, 64 runs (172 atoms): 3,196 to 5,453 s each on 4 vCPUs (AMD EPYC).", "r²SCAN relaxation, 128 runs (172 atoms): 432 to 8,788 s each on 16 vCPUs (AMD EPYC, Intel Xeon).", "HSE06 single point, 4 runs (172 atoms): 599 to 1,943 s each on 16 vCPUs (AMD EPYC, Intel Xeon)."]}